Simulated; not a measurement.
{"formula": "BaTiO3", "space_group": "P4mm", "property": "band gap under pressure", "method": {"name": "r²SCAN, from cells of slightly less and more volume with the shape and atoms relaxed, at 0 K", "program": "dft", "known_error": "In our tests of r²SCAN on nine mostly stiff crystals without moments, the gap's dE/d ln V was on average 1.0 eV from the measured one and its dE/dP 7 meV per GPa, though a soft crystal's error per GPa can be many times that."}, "notes": ["The remaining notes are on the crystal's structure and ground state.", "The gap in r²SCAN is typically 20 to 30% too narrow, by our tests."], "caution": "Some of these results are doubtful; see the notes after them.", "values": {"gap_slope_with_pressure_meV_per_GPa": 8.0, "gap_slope_with_log_volume_eV": -0.92, "least_direct_gap_slope_with_log_volume_eV": null, "hydrostatic_bulk_modulus_GPa": 115}, "measured": ["Measured: bulk modulus 162 GPa."], "structure": {"cell": {"a": 3.972, "c": 4.113}, "sites": [["Ba", "1a", 0, 0, 0], ["Ti", "1b", 0.5, 0.5, 0.4819], ["O", "1b", 0.5, 0.5, 0.0391], ["O", "2c", 0.5, 0, 0.5221]], "relaxed_in": "r²SCAN", "starting_structure": "a measured one from the Crystallography Open Database"}, "ground_state": {"method": "r²SCAN", "program": "dft", "energy_above_hull_meV_per_atom": 0, "band_gap_eV": 2.23, "magnetic_order": "none"}, "notes_on_the_results": {"notes": ["With 2% less and more volume (steps of 0.02 in ln V), and the shape and atoms relaxed, the pressure changes by +2.52 and −2.09 GPa, which is a bulk modulus of 115 GPa. Each 1% of volume changes a by 0.12% and c by 0.77%.", "The r²SCAN gap changes by +19 meV when squeezed and by −18 meV when stretched, so dE/d ln V is −0.92 eV and dE/dP is 8.0 meV per GPa.", "The least direct gap changes by −73 meV when squeezed and by +50 meV when stretched. Those make no single slope. The squeezed side alone gives a dE/d ln V of 3.66 eV and the stretched side 2.51, and neither counts as a result.", "Its elastic constants didn't settle whether the structure is mechanically stable, and these results are for it with its symmetry kept.", "A slope of under 1 eV in the volume is within the method's error, so even its sign is unsure."]}, "run_times": {"this_property": ["r²SCAN relaxation in a fixed cell, 7 runs (5 atoms, 588 k-points): from 5 s (1 step) to 22 s (6 steps) on 4 vCPUs (AMD EPYC), summing to 99 s.", "r²SCAN single point with band energies, 3 runs (5 atoms, 128 k-points, bands at 55 k-points): 3 s each on 4 vCPUs (AMD EPYC), summing to 9 s.", "Together these used 7.2 vCPU-minutes."]}}